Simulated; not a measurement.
{"formula": "Be2GeSiN4", "space_group": "I-4", "property": "lattice thermal conductivity", "of": {"temperature_K": 300}, "method": {"name": "the phonons' Boltzmann equation with three-phonon, four-phonon and isotope scattering, and wave-like tunnelling between branches, on forces from r²SCAN", "program": "The DFT code, phono3py 4.13 and FourPhonon 1.3, with our own scripts for the force constants", "known_error": "In our test of r²SCAN near 300 K on 44 crystals that are bonded in three dimensions, it lay typically 13% above single crystals' measured values and 50% above polycrystals', and one in ten was off by a factor of 2."}, "notes": ["Ge and Si are ordered here on sites with like surroundings, over which a real sample may mix them at random. The conductivity is the ordered model's. Scattering by disorder is left out, so the disordered alloy's may be several times lower, above all where it mixes unlike masses.", "The conductivity is a mean over directions, for the perfect lattice as it is at 0 K, whether or not that survives to this temperature.", "The force constants were fitted to the forces in 178 randomly displaced supercells, with Born charges found by perturbation theory with r²SCAN.", "The strongest bonds set the cubic forces' share, which says little of a loosely held atom.", "The carriers' medians are weighted by the heat that each mode carries, and that of the free path needn't be the product of the other two. These medians follow whichever modes still carry the heat, so more scattering can raise them.", "Branches are counted from the lowest at each wavevector.", "The phonons' mesh has 1,210 wavevectors, and a listed mode's share of the heat is that of all its equivalent wavevectors together. The modes nearest Γ also stand for the longer waves that the mesh misses, so their shares, and those of the lowest frequencies, depend on the mesh.", "The grains' walls are taken to scatter every phonon.", "Wavevectors q are in the reciprocal axes of the conventional cell.", "The remaining notes are on the crystal's structure and ground state.", "The gap in r²SCAN is typically 20 to 30% too narrow, by our tests."], "structure": {"cell": {"a": 4.115, "c": 8.267}, "sites": [["Be", "2a", 0, 0, 0], ["Be", "2c", 0, 0.5, 0.25], ["Ge", "2b", 0, 0, 0.5], ["Si", "2d", 0, 0.5, 0.75], ["N", "8g", 0.2377, 0.2441, 0.8704]], "relaxed_in": "r²SCAN", "starting_structure": "a calculated one from the Open Quantum Materials Database"}, "values": {"conductivity_W_per_m_K": 94, "conductivity_by_axis_W_per_m_K": {"a": 87, "b": 87, "c": 110}, "isotopically_pure_conductivity_W_per_m_K": 110, "conductivity_in_100_nm_grains_W_per_m_K": 31, "frequency_below_which_heat_is_carried_in_100_nm_grains_cm-1": {"50%": 188, "90%": 513}, "percent_of_heat_by_the_lowest_three_branches_in_100_nm_grains": 66, "lattice_thermal_diffusivity_mm2_per_s": 37, "isochoric_heat_capacity_MJ_per_m3_K": 2.57, "heat_carriers": {"median_free_path_nm": 240, "median_speed_km_per_s": 5.4, "median_lifetime_ps": 42, "percent_of_heat_capacity_that_carries_half_the_heat": 1.1}, "frequency_below_which_heat_is_carried_cm-1": {"50%": 117, "90%": 351}, "percent_of_heat_by_frequency_cm-1": {"0 to 100": 35, "100 to 150": 27, "150 to 200": 20, "200 to 250": 4, "250 to 300": 0, "300 to 350": 3, "350 to 400": 3, "400 to 450": 1, "450 to 500": 2, "over 500": 4}, "percent_of_heat_by_branch": {"1": 43, "2": 19, "3": 25, "4": 2, "5": 3, "6": 2, "7 to 24": 7}, "modes_that_carry_the_most_heat": [{"branch": 1, "at": "q = (1/11, 0, 1/5)", "equivalent_wavevectors": 8, "frequency_cm-1": 57, "speed_km_per_s": 5.2, "lifetime_ps": 480, "percent_of_heat": 8.7}, {"branch": 3, "at": "q = (1/11, 0, 0)", "equivalent_wavevectors": 4, "frequency_cm-1": 68, "speed_km_per_s": 9.1, "lifetime_ps": 210, "percent_of_heat": 6.3}, {"branch": 3, "at": "q = (0, 0, 1/5)", "equivalent_wavevectors": 2, "frequency_cm-1": 78, "speed_km_per_s": 9.5, "lifetime_ps": 230, "percent_of_heat": 4.3}, {"branch": 1, "at": "q = (1/11, 1/11, 0)", "equivalent_wavevectors": 4, "frequency_cm-1": 50, "speed_km_per_s": 4.9, "lifetime_ps": 440, "percent_of_heat": 3.3}, {"branch": 3, "at": "q = (1/11, 0, 1/5)", "equivalent_wavevectors": 8, "frequency_cm-1": 116, "speed_km_per_s": 10.0, "lifetime_ps": 51, "percent_of_heat": 3.3}, {"branch": 2, "at": "q = (1/11, 1/11, 1/5)", "equivalent_wavevectors": 8, "frequency_cm-1": 77, "speed_km_per_s": 6.0, "lifetime_ps": 86, "percent_of_heat": 1.8}, {"branch": 1, "at": "q = (1/11, 1/11, 1/5)", "equivalent_wavevectors": 8, "frequency_cm-1": 75, "speed_km_per_s": 5.6, "lifetime_ps": 96, "percent_of_heat": 1.8}, {"branch": 1, "at": "q = (1/11, 0, 2/5)", "equivalent_wavevectors": 8, "frequency_cm-1": 106, "speed_km_per_s": 6.7, "lifetime_ps": 73, "percent_of_heat": 1.7}], "heat_capacity_weighted_anharmonic_linewidth_percent_of_frequency": 0.19, "cubic_forces_at_classical_thermal_displacements_percent_of_harmonic": 11, "four_phonon_percent_of_heat_carrying_phonons_scattering": 1, "tunnelling_percent_of_conductivity": 0}, "ground_state": {"method": "r²SCAN", "program": "dft", "energy_above_hull_meV_per_atom": 7, "magnetic_order": "none"}, "notes_on_the_results": {"notes": ["The conductivity would be 2% higher without four-phonon scattering, and 1% lower in the relaxation-time approximation.", "Our own correction for the longest sound waves, which phono3py's mesh samples poorly, gives 15% of the conductivity.", "By the fitted force constants, the lowest optical mode at Γ is 338 cm⁻¹, moving the atoms mostly perpendicular to c, with 47% of its kinetic energy on Ge, 25% on Si and 21% on N; and the lowest mode of the waves that double the cell, at q = (1/2, 0, 1/2), is 194 cm⁻¹, with 70% of its kinetic energy on Ge, 16% on N and 12% on Si.", "A separate calculation of its harmonic spectrum, by frozen waves, found no imaginary mode at its own wavevectors."]}, "run_times": {"this_property": ["Drawing of randomly displaced supercells: 2 s on 4 vCPUs (AMD EPYC).", "r²SCAN single point, 182 runs: from 6 s (24 atoms, 18 k-points) to 22 s (40 atoms, 12 k-points) on 4 vCPUs (AMD EPYC), summing to 31 min.", "r²SCAN DFPT permittivity and Born charges with their ground state (8 atoms, 128 k-points, further k-points of its own for the field's response): 10 s on 4 vCPUs (Intel Xeon 6975P-C).", "phono3py and FourPhonon, phonon Boltzmann transport with three-phonon scattering and randomly sampled four-phonon processes, after a fit of force constants to given forces (8 atoms, 1,210 three-phonon q-points): 3.2 min on 16 vCPUs (AMD EPYC).", "Together these used 2.9 vCPU-hours."]}}